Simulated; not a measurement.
{"formula": "K2NaMnCl6", "space_group": "I4/m", "property": "band gap", "method": {"name": "HSE06, without phonons or spin–orbit coupling", "program": "dft", "known_error": "In our tests on 44 magnetic insulators of 3d metals, HSE06 missed the measured gap, mostly an edge of absorption, by 0.7 eV on average, and was usually too wide."}, "notes": ["The least direct gap is taken within one spin.", "Coordinates of k are in the reciprocal axes of the conventional cell.", "The remaining notes are on the crystal's structure and ground state.", "r²SCAN+U+rVV10 can choose the wrong magnetic order, or give one to a crystal that really has none."], "structure": {"cell": {"a": 6.835, "c": 10.634}, "sites": [["K", "4d", 0, 0.5, 0.25], ["Na", "2a", 0, 0, 0], ["Mn", "2b", 0, 0, 0.5], ["Cl", "4e", 0, 0, 0.2548], ["Cl", "8h", 0.2062, 0.3348, 0]], "relaxed_in": "r²SCAN+U+rVV10 (U = 1.7 eV on Mn)", "starting_structure": "a calculated one from the Open Quantum Materials Database"}, "values": {"band_gap_eV": 1.82, "gap_type": "indirect", "valence_top_at": "Γ", "conduction_bottom_at": "zone-boundary point k = (0.5, 0.5, 0.5)", "least_direct_gap_eV": 2.0, "least_direct_gap_at": "zone-boundary point k = (0.5, 0.5, 0.5)", "sizes_of_the_largest_moments_within_atomic_spheres_μB": {"Mn": 3.73}}, "ground_state": {"method": "r²SCAN+U+rVV10", "program": "dft", "energy_above_hull_meV_per_atom": 18, "band_gap_eV": 0.73, "magnetic_order": "ferromagnetic"}, "notes_on_the_results": {"notes": ["Both edges belong to the majority spin."]}, "run_times": {"this_property": ["HSE06 single point with band energies (10 atoms, 3×3×3 k-mesh, bands at 4 k-points, spin-polarised): 37 s on 16 vCPUs (Intel Xeon)."]}}